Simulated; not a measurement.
{"subject": "GaAs with Sn on 6.25% of the Ga sites (1.4×10²¹ cm⁻³)", "series": ["Dopants on 6.25% of the Ga sites of GaAs (1.4×10²¹ cm⁻³)", "Sn on Ga in GaAs"], "host": {"name": "GaAs", "space_group": "F-43m", "conventional_vectors_ang": {"a": [5.668, 0.0, 0.0], "b": [0.0, 5.668, 0.0], "c": [0.0, 0.0, 5.668]}, "about": "Its lattice was relaxed beforehand in our DFT code, with r²SCAN.", "conduction_edge_at": "Γ", "valence_edge_at": "Γ"}, "cell": {"about": "One neutral dopant in a periodic cell with the undoped lattice, so the dopants form an ordered array, all of them substitutional, with no pairs, clusters or compensating defects. It doesn't show whether so much can be dissolved, or how much of it would be active in a real sample. In particular, one neutral dopant can't form a negative DX centre by taking another's electron.", "formula": "Ga15As16Sn", "nearest_dopants_apart_ang": 9.8, "vectors_ang": [[-5.668, 5.668, 5.668], [5.668, -5.668, 5.668], [5.668, 5.668, -5.668]]}, "structure": {"method": "r²SCAN in VASP 6.6.1 (our patched build), on a k-mesh of 3×3×3, through Γ, with our own optimiser. PBEsol first relaxed 6 starts with no symmetry in a cell of 64 atoms: the dopant on its site, with its neighbours moved out or in, with a bond broken in either of two ways, and shaken. r²SCAN then relaxed the lowest few there, each with the symmetry that it nearly had, and the best once more with no symmetry and a bond stretched. The lowest, and up to three others that might be lower at this concentration, were then relaxed in this cell. A form with less symmetry is taken only if it's lower by about 0.03 eV. In r²SCAN, a dopant whose valence differs from the replaced atom's began with a moment, and unless one is given lost it, or was lower without it. A hybrid's own relaxation, which wasn't run, might trap a carrier that this leaves free.", "site": "Ga site, beside 4 As", "point_group": "-43m", "keeps_the_site's_symmetry": true, "dopant's_move_ang": 0.0, "bonds_ang": ["As 2.617", "As 2.617", "As 2.617", "As 2.617"], "the_replaced_atom's_bonds_ang": ["As 2.454", "As 2.454", "As 2.454", "As 2.454"], "atoms_near_the_dopant_ang": ["Sn 0.000 0.000 0.000", "As 1.511 -1.511 -1.511", "As -1.511 1.511 -1.511", "As -1.511 -1.511 1.511", "As 1.511 1.511 1.511", "Ga 0.018 -2.864 2.864", "Ga 0.018 2.864 -2.864", "Ga -2.864 0.018 2.864", "Ga 2.864 2.864 -0.017", "Ga 2.864 -0.018 2.864", "Ga -2.864 2.864 0.018", "Ga -0.018 2.864 2.864", "Ga -0.017 -2.864 -2.864", "Ga 2.864 0.018 -2.864", "Ga 2.864 -2.864 0.018", "Ga -2.864 -0.017 -2.864", "Ga -2.864 -2.864 -0.017"]}, "lattice_strain": {"method": "r²SCAN in VASP 6.6.1 (our patched build): the doped cell's stress, less the undoped cell's and corrected for the plane waves' cutoff and the forces left on its atoms, over the host's stiffness. This is the strain that would free the cell, to first order, averaged over the dopant's orientations. It includes the free carriers' own effect. The bands below are at the undoped lattice, and the gap's further change is the undoped host's under this strain, in r²SCAN.", "known_error": "Against measured lattices, for 17 dopants in Si, Ge, diamond, GaAs, GaSb and two oxides, the median error in the strain over the dopants' density was 0.25 Å³, or 9%, with every sign right, which passed our check. In those oxides, Nb's in SrTiO₃ was 1% too large, and Sn's in In₂O₃ 37% too small. It has no layered host. ", "mean_linear_strain_percent": 0.853, "linear_strain_over_the_dopants'_density_ang3": 6.21, "gap's_further_change_eV": -0.205}, "bands": {"method": "Each method is a self-consistent run in VASP 6.6.1 (our patched build) on the structure above, with a Gaussian smearing of 0.08 eV and no spin–orbit coupling. Our own script unfolds its orbitals by projecting them on the host's Bloch states. A doped cell's band edge is where most of the weight of the host's edge state has gone, so the dopant's own states may lie in the gap beyond it. Where the dopant splits degenerate states, an edge or valley is the mean of those that fold onto one k-point of the cell. Changes are from the same cell with no dopant, and an edge's own shift is against the mean potential at the cores of the host's atoms beyond the dopant's neighbours. A share on an atom is that of the weight within all the atoms' spheres. Carriers count as free where over half of their orbital (or 35%, if that gives a whole number of them) lies on the host's few states nearest the edge, or nearly all on its nearest dozen, and the edge itself holds some. Two filled orbitals that share one such state evenly count as one. The plane waves reach 430 eV, with the PAW files As_GW, Ga_d_GW and Sn_d. The undoped host's Fermi surface for that many carriers comes from fine k-meshes of its primitive cell, in the same method, at 0 K, and gives the rigid bands' values. The unfolded band's shift and slope at 4 pairs of k-points then give the values with the dopant, and those with the same carriers in a uniform background in its place. Those points lie away from the array's Bragg planes, on HSE06's surface for the nearest of 0.5, 1, 2 or 3 carriers in the cell. An ordered array also slows an orbital just by mixing in the host's states that it folds nearby, as a random alloy wouldn't. So the slope is divided by that which the same mixture of up to 14 of the nearest would have in the rigid bands. The Fermi level and the edges keep the array's repulsion between those states, except among nearly level ones, whose mean is taken. The optical mass is ne²/ε₀ωp², with ωp unscreened, so a measured plasma edge lies lower by about √ε∞. It has no enhancement by phonons. None of these functionals has the carriers' dynamical screening, which narrows a real doped crystal's gap, and only the hybrid has part of their exchange. The absorption edge is the lowest vertical transition that the carriers don't block, whether or not it's allowed, with no excitons or band tails. The band that holds no carriers is taken to shift as its edge does. The array folds host states near the conduction edge onto each other, and the dopant's self-consistent potential mixes them. The scattering potential is the root-mean-square matrix element between those that first become nearly level, about 0.41 eV from the edge and 1.11 Å⁻¹ apart, times the cell's volume. Where a second band is nearly level at the same wavevector, the mean includes the element with it too, which may be zero by symmetry. In the Born approximation the rate of scattering between them goes as its square. It isn't a mobility, and says nothing of scattering between other states. It's left out where the dopant mixes them strongly with further levels.", "known_error": "The masses missed our check against measured plasma energies: for 10 pairs of host and dopant, HSE06's median error was 32%, and the meta-GGAs' 19 to 34%. In HSE06, Mo in In₂O₃ got no mass, and counts as a miss. P in Ge was within 1%, Sn in In₂O₃ about 10% too light, C in GaAs 45% too heavy, and Nb in SrTiO₃ 65% too light. Two labs' masses for Al in ZnO themselves differ by a factor of 1.8. The rise of the absorption edge, or of the Fermi level over the valence edge, missed our check: for 10 donors in oxides and GaN, HSE06's was always above the measured one, by a median of 0.24 eV, or 82%, and the meta-GGAs' by 0.23 to 0.29 eV. It had the right order in 39 of the 41 pairs of one lab's samples that differ by over 0.05 eV. The gap's narrowing by carriers missed our check: for Si in β-Ga₂O₃ and Zn in GaAs, HSE06 gave only about 12% of that inferred from measurements, and the meta-GGAs about 5%. In our tests on F in ZnO and Al in Si, a cutoff of 620 eV with finer grids moved the meta-GGAs' change of gap, Fermi level and mass by at most 1%. For Al in 54 atoms of Si, a finer k-mesh moved HSE06's by 3%, 1% and under 1%. The array's shape matters. For 147 dopants in two shapes of cell, scaled to one concentration, r²SCAN's change of gap differed by a median of 0.012 eV (28% of it), and for one in ten by over 0.04 eV, or more than its own size. Between two shapes of cell, for 120 donors and acceptors in r²SCAN, the dopant's effect on the Fermi level differed by a median of 0.006 eV (2% of its depth), and for one in ten by over 0.04 eV (9%). Its effect on the mass differed by under 4% of the mass for nine in ten. ", "HSE06, a screened hybrid": {"k_mesh": "2×2×2, shifted off Γ", "spin": "It was run without spin.", "outcome": "Each dopant gives 1 free electron to the host's conduction band, or 1.4×10²¹ cm⁻³.", "undoped_gap_eV": 1.3, "gap_change_eV": -0.077, "conduction_edge": {"shift_eV": -0.132, "weight_kept_percent": 97, "on_the_dopant_percent": 5.6}, "valence_edge": {"shift_eV": -0.055, "weight_kept_percent": 99, "on_the_dopant_percent": 1.8}, "next_valleys": [{"band": "conduction", "at": "L", "from_the_edge_when_undoped_eV": 0.414, "change_eV": 0.011}], "free_electrons": {"with_the_dopant": {"fermi_level_above_the_conduction_edge_eV": 0.808, "fermi_level_above_the_valence_edge_eV": 2.031, "absorption_edge's_rise_eV": 0.779, "optical_mass_in_electron_masses": 0.234, "unscreened_plasma_energy_eV": 2.84}, "undoped_in_a_uniform_background": {"gap_change_eV": -0.014, "fermi_level_above_the_conduction_edge_eV": 0.833, "absorption_edge's_rise_eV": 0.866, "optical_mass_in_electron_masses": 0.232, "unscreened_plasma_energy_eV": 2.86}, "undoped_with_rigid_bands": {"fermi_level_above_the_conduction_edge_eV": 0.851, "absorption_edge's_rise_eV": 0.899, "optical_mass_in_electron_masses": 0.234, "unscreened_plasma_energy_eV": 2.85, "states_at_the_fermi_level_per_eV_cm3": 7.5e+21}}, "band_at_the_fermi_surface": {"slope_over_the_undoped_band's": 1.0, "at_each_pair_of_k_points": [1.01, 1.0, 1.0, 0.99], "with_only_the_seven_nearest_put_down_to_the_array": 0.95, "with_the_array's_own_slowing": 0.87, "weight_kept_percent": 83, "on_the_dopant_percent": 14.0, "mostly_in_its_shell": "s", "on_the_replaced_atom_when_undoped_percent": 3.9}, "scattering_potential_for_electrons_eV_ang3": 54.0, "notes": ["The dopant's effect on the Fermi level's depth is uncertain, as another method's note shows."]}, "r²SCAN, a meta-GGA": {"k_mesh": "6×6×6, shifted off Γ", "spin": "It was run without spin.", "outcome": "Each dopant gives 1 free electron to the host's conduction band, or 1.4×10²¹ cm⁻³.", "gap_change_eV": -0.044, "conduction_edge": {"shift_eV": -0.118, "weight_kept_percent": 98, "on_the_dopant_percent": 4.8}, "valence_edge": {"shift_eV": -0.073, "weight_kept_percent": 99, "on_the_dopant_percent": 1.7}, "next_valleys": [{"band": "conduction", "at": "L", "from_the_edge_when_undoped_eV": 0.411, "change_eV": -0.004}], "free_electrons": {"with_the_dopant": {"fermi_level_above_the_conduction_edge_eV": 0.828, "fermi_level_above_the_valence_edge_eV": 1.708, "absorption_edge's_rise_eV": 0.832, "optical_mass_in_electron_masses": 0.235, "unscreened_plasma_energy_eV": 2.84}, "undoped_in_a_uniform_background": {"gap_change_eV": -0.008, "fermi_level_above_the_conduction_edge_eV": 0.868, "absorption_edge's_rise_eV": 0.909, "optical_mass_in_electron_masses": 0.232, "unscreened_plasma_energy_eV": 2.86}, "undoped_with_rigid_bands": {"fermi_level_above_the_conduction_edge_eV": 0.879, "absorption_edge's_rise_eV": 0.928, "optical_mass_in_electron_masses": 0.233, "unscreened_plasma_energy_eV": 2.85, "states_at_the_fermi_level_per_eV_cm3": 7.6e+21}, "rigid_bands'_change_with_spin_orbit_coupling": {"fermi_level's_depth_eV": -0.001, "optical_mass_percent": 0}}, "band_at_the_fermi_surface": {"slope_over_the_undoped_band's": 0.99, "at_each_pair_of_k_points": [1.0, 0.99, 0.99, 0.99], "with_only_the_seven_nearest_put_down_to_the_array": 0.95, "with_the_array's_own_slowing": 0.89, "weight_kept_percent": 85, "on_the_dopant_percent": 12.0, "mostly_in_its_shell": "s", "on_the_replaced_atom_when_undoped_percent": 3.9}, "scattering_potential_for_electrons_eV_ang3": 46.0, "notes": ["The dopant's effect on the Fermi level's depth is uncertain, as another method's note shows."]}, "TASK, a meta-GGA made for band gaps": {"k_mesh": "6×6×6, shifted off Γ", "spin": "It was run without spin.", "outcome": "Each dopant gives 1 free electron to the host's conduction band, or 1.4×10²¹ cm⁻³.", "gap_change_eV": -0.093, "conduction_edge": {"shift_eV": -0.149, "weight_kept_percent": 93, "on_the_dopant_percent": 6.7}, "valence_edge": {"shift_eV": -0.056, "weight_kept_percent": 99, "on_the_dopant_percent": 1.6}, "next_valleys": [{"band": "conduction", "at": "L", "from_the_edge_when_undoped_eV": 0.34, "change_eV": 0.015}], "free_electrons": {"with_the_dopant": {"fermi_level_above_the_conduction_edge_eV": 0.715, "fermi_level_above_the_valence_edge_eV": 2.159, "absorption_edge's_rise_eV": 0.683, "optical_mass_in_electron_masses": 0.247, "unscreened_plasma_energy_eV": 2.77}, "undoped_in_a_uniform_background": {"gap_change_eV": -0.02, "fermi_level_above_the_conduction_edge_eV": 0.802, "absorption_edge's_rise_eV": 0.843, "optical_mass_in_electron_masses": 0.236, "unscreened_plasma_energy_eV": 2.84}, "undoped_with_rigid_bands": {"fermi_level_above_the_conduction_edge_eV": 0.816, "absorption_edge's_rise_eV": 0.877, "optical_mass_in_electron_masses": 0.237, "unscreened_plasma_energy_eV": 2.82, "states_at_the_fermi_level_per_eV_cm3": 6.2e+21}}, "band_at_the_fermi_surface": {"slope_over_the_undoped_band's": 0.96, "at_each_pair_of_k_points": [0.98, 0.96, 0.96, 0.96], "with_only_the_seven_nearest_put_down_to_the_array": 0.87, "with_the_array's_own_slowing": 0.72, "weight_kept_percent": 60, "on_the_dopant_percent": 18.0, "mostly_in_its_shell": "s", "on_the_replaced_atom_when_undoped_percent": 3.9}, "scattering_potential_for_electrons_eV_ang3": 66.0, "notes": ["The dopant's effect on the Fermi level's depth is uncertain. Against the uniform background it's -0.09 eV by the sampled k-points, but -0.13 eV by the two cells' own k-meshes, of a depth of 0.71 eV.", "The mass with the dopant is rough, and may change much with the cell, since the band keeps only 60% of its weight at the sampled k-points."]}, "LAK, a meta-GGA made for gaps and bonding": {"k_mesh": "6×6×6, shifted off Γ", "spin": "It was run without spin.", "outcome": "Each dopant gives 1 free electron to the host's conduction band, or 1.4×10²¹ cm⁻³.", "gap_change_eV": -0.066, "conduction_edge": {"shift_eV": -0.134, "weight_kept_percent": 96, "on_the_dopant_percent": 5.9}, "valence_edge": {"shift_eV": -0.068, "weight_kept_percent": 99, "on_the_dopant_percent": 1.8}, "next_valleys": [{"band": "conduction", "at": "L", "from_the_edge_when_undoped_eV": 0.276, "change_eV": 0.011}], "free_electrons": {"with_the_dopant": {"fermi_level_above_the_conduction_edge_eV": 0.664, "fermi_level_above_the_valence_edge_eV": 2.002, "absorption_edge's_rise_eV": 0.641, "optical_mass_in_electron_masses": 0.251, "unscreened_plasma_energy_eV": 2.74}, "undoped_in_a_uniform_background": {"gap_change_eV": -0.011, "fermi_level_above_the_conduction_edge_eV": 0.697, "absorption_edge's_rise_eV": 0.729, "optical_mass_in_electron_masses": 0.247, "unscreened_plasma_energy_eV": 2.77}, "undoped_with_rigid_bands": {"fermi_level_above_the_conduction_edge_eV": 0.701, "absorption_edge's_rise_eV": 0.744, "optical_mass_in_electron_masses": 0.247, "unscreened_plasma_energy_eV": 2.77, "states_at_the_fermi_level_per_eV_cm3": 8.1e+21}}, "band_at_the_fermi_surface": {"slope_over_the_undoped_band's": 0.98, "at_each_pair_of_k_points": [1.0, 0.98, 0.98, 0.98], "with_only_the_seven_nearest_put_down_to_the_array": 0.94, "with_the_array's_own_slowing": 0.86, "weight_kept_percent": 83, "on_the_dopant_percent": 13.0, "mostly_in_its_shell": "s", "on_the_replaced_atom_when_undoped_percent": 3.9}, "scattering_potential_for_electrons_eV_ang3": 46.0, "notes": ["The dopant's effect on the Fermi level's depth is uncertain, as another method's note shows."]}, "agreement": "The methods agree on the number of free carriers. At the undoped lattice the gap narrows in HSE06, r²SCAN, TASK and LAK. Against the rigid bands', the optical mass changes by no more than 8% in HSE06, r²SCAN, TASK and LAK."}, "run_times": ["PBEsol relaxation of a doped cell in VASP, 6 runs (64 atoms): 261 to 495 s each on 8 vCPUs (AMD EPYC, Intel Xeon).", "r²SCAN relaxation of a doped cell in VASP, 3 runs (64 atoms): 1,335 to 4,832 s each on 32 vCPUs (AMD EPYC).", "r²SCAN relaxation of a doped cell in VASP (32 atoms): 735 s on 8 vCPUs (Intel Xeon).", "r²SCAN bands of the doped cell in VASP (32 atoms): 758 s on 16 vCPUs (AMD EPYC).", "r²SCAN stress of the doped cell in VASP (32 atoms): 647 s on 16 vCPUs (AMD EPYC).", "r²SCAN stress of the undoped cell in VASP (32 atoms): 564 s on 16 vCPUs (Intel Xeon).", "r²SCAN bands of the undoped cell in VASP (32 atoms): 612 s on 16 vCPUs (AMD EPYC).", "r²SCAN bands of the undoped cell with carriers in a uniform background in VASP (32 atoms): 611 s on 16 vCPUs (AMD EPYC).", "TASK bands of the doped cell in VASP (32 atoms): 670 s on 16 vCPUs (AMD EPYC).", "TASK bands of the undoped cell in VASP (32 atoms): 593 s on 16 vCPUs (AMD EPYC).", "TASK bands of the undoped cell with carriers in a uniform background in VASP (32 atoms): 510 s on 16 vCPUs (AMD EPYC).", "LAK bands of the doped cell in VASP (32 atoms): 713 s on 16 vCPUs (AMD EPYC).", "LAK bands of the undoped cell in VASP (32 atoms): 510 s on 16 vCPUs (Intel Xeon).", "LAK bands of the undoped cell with carriers in a uniform background in VASP (32 atoms): 699 s on 16 vCPUs (AMD EPYC).", "HSE06 bands of the doped cell in VASP (32 atoms): 1,111 s on 32 vCPUs (AMD EPYC).", "HSE06 bands of the undoped cell in VASP (32 atoms): 886 s on 32 vCPUs (AMD EPYC).", "HSE06 bands of the undoped cell with carriers in a uniform background in VASP (32 atoms): 1,228 s on 32 vCPUs (AMD EPYC)."]}